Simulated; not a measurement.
{"formula": "K2AgVS4", "space_group": "Fddd", "property": "relaxed structure and ground state", "method": {"name": "BLYP", "program": "dft", "in_general": "The crystal is relaxed with density functional theory in a plane-wave PAW code, using BLYP, a GGA functional, with spin. DFT starts from a learned potential's guess (PET-MAD or PET-OMat) where that lies near the starting structure, and from the starting structure too where the guess goes far. A few collinear magnetic orders are tried wherever a moment survives, and the relaxation keeps the starting symmetry unless such an order lowers it. All this is at 0 K, for perfectly ordered crystals, without zero-point energy, spin–orbit coupling, a Hubbard U or long-range dispersion forces."}, "values": {"volume_Å3_per_atom": 29.57, "density_g_per_cm3": 2.56, "formation_energy_eV_per_atom": -1.07, "band_gap_eV": 1.29, "least_direct_gap_eV": 1.4, "magnetic_order": "none"}, "structure": {"origin_choice": 2, "cell": {"a": 5.979, "b": 13.627, "c": 23.225}, "sites": [["K", "16g", 0.125, 0.125, 0.4461], ["Ag", "8a", 0.125, 0.125, 0.125], ["V", "8b", 0.125, 0.125, 0.625], ["S", "32h", 0.0735, 0.2776, 0.9307]], "relaxed_in": "BLYP", "starting_structure": "a measured one from the Crystallography Open Database", "before_relaxation": {"space_group": "Fddd", "origin_choice": 2, "cell": {"a": 5.807, "b": 12.939, "c": 22.296}, "sites": [["K", "16g", 0.125, 0.125, 0.4442], ["Ag", "8a", 0.125, 0.125, 0.125], ["V", "8b", 0.125, 0.125, 0.625], ["S", "32h", 0.0781, 0.2739, 0.9324]]}}, "measured": ["Measured at an unlisted temperature: a = 5.807 Å, b = 12.939 Å and c = 22.296 Å (Bensch and Dürichen, Chemische Berichte, 1996; COD 1509426). The relaxed volume is 12.9% larger. In the measured cell, the relaxed fractional coordinates put every atom within 0.07 Å of its measured place."], "notes_on_the_results": {"notes": ["Relaxed K₂AgVS₄: space group Fddd, 16 atoms in the primitive cell, 29.57 Å³ per atom, 2.56 g/cm³", "Neighbours: K has 8 S at 3.37 to 3.92 Å. Ag has 4 S at 2.59 Å and 2 V at 2.99 Å [AgS₄ tetrahedron, angles 92 to 120°]. V has 4 S at 2.20 Å and 2 Ag at 2.99 Å [VS₄ tetrahedron, angles 106 to 115°]. S has 1 V at 2.20 Å, 1 Ag at 2.59 Å (V–S–Ag 77°) and 4 K at 3.37 to 3.92 Å.", "Formation energy: −1.070 eV per atom, from bcc K (space group Im-3m), fcc Ag (space group Fm-3m), bcc V (space group Im-3m) and orthorhombic S₈ (space group Fddd).", "Magnetism: no moments survive from a start with parallel spins.", "Band gap (BLYP): 1.29 eV, indirect, from a point near k = (0.49, 0, 0.05) to Γ. The least direct gap is 1.40 eV, at a point near k = (0.48, 0, 0). Here k is in the reciprocal axes of the conventional cell."]}, "run_times": {"this_calculation": ["BLYP single point, 2 runs (16 atoms): 11 s (20 k-points, spin-polarised) and 14 s (120 k-points) on 4 vCPUs (AMD EPYC).", "BLYP relaxation (16 atoms, 20 k-points, 6 steps): 12 s on 4 vCPUs (AMD EPYC).", "BLYP single point with band energies, 3 runs (16 atoms, 20 k-points): from 12 s (bands at 35 k-points) to 14 s (bands at 40 k-points) on 4 vCPUs (AMD EPYC), summing to 40 s.", "Together these used 5.1 vCPU-minutes."]}}